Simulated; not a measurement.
{"formula": "La5Au2Bi", "space_group": "I4/mcm", "property": "orbital make-up of the electronic states", "method": {"name": "r²SCAN, with Löwdin's projections of the states", "program": "our DFT code", "known_error": "In our tests on 61 crystals, our DFT code and VASP agreed within 0.05 eV on a centre and 1 point on a share nine times in ten, but another choice of orbitals often changes a share by 10 to 60% of itself, and typically moves a centre by 0.1 eV, or by 0.3 for an early metal's d and 0.7 for a metal's p."}, "notes": ["Our DFT code projects the states on free atoms' orbitals, made orthogonal by Löwdin's method, and our own script averages over energy, so counts and shares are approximate.", "The values leave out spin–orbit coupling."], "caution": "The crystal's structure or ground state is in some doubt; see the notes after the results.", "structure": {"cell": {"a": 8.535, "c": 13.881}, "sites": [["La", "4c", 0, 0, 0], ["La", "16l", 0.1553, 0.6553, 0.1419], ["Au", "8h", 0.362, 0.862, 0], ["Bi", "4a", 0, 0, 0.25]], "relaxed_in": "r²SCAN", "starting_structure": "a calculated one, made by putting other elements into a structure from the Materials Project or the Crystallography Open Database and relaxing it with the learned potential PET-OMat"}, "values": {"filled_shells": null, "shares_at_the_fermi_level_percent": null}, "ground_state": {"method": "r²SCAN", "program": "our DFT code", "energy_above_hull_meV_per_atom": 30, "magnetic_order": "ferromagnetic"}, "notes_on_the_results": {"notes": ["A run for this analysis departs from the ground state's: a moment differs by 0.28 μB. So one of the two isn't converged, or they are in different states. For that reason its figures, which follow, don't count as the crystal's values. Filled states per atom, of the shells that this analysis covers, with their centre, and in brackets their mean energies around the 10% and the 90% mark: La 5d, 2.2 electrons at −1.65 eV (−4.94 to −0.17); La 4f, 0.1 electrons at −1.57 eV (−4.97 to −0.12); Au 5d, 9.5 electrons at −4.99 eV (−5.33 to −4.64); Bi 6s, 1.6 electrons at −11.03 eV (−11.13 to −10.62); Bi 6p, 3.7 electrons at −2.67 eV (−3.18 to −1.61). Energies are from the Fermi level, and states are counted down to −12 eV, or −17 for La 5d, Bi 6s and Bi 6p. A shell may have gaps between its marks, and a little weight in a distant band can pull either one far out. The d shell of La is wide enough to take in part of its neighbours' states, so its count can be too high. The f shell of La is empty in the free atom, so what is counted in it is mixed in from other states, and depends much on the projection.", "A run for this analysis departs from the ground state's: a moment differs by 0.28 μB. So one of the two isn't converged, or they are in different states. For that reason its figures, which follow, don't count as the crystal's values. States at the Fermi level, per eV and per atom of each element: La 5d 1.106, La 4f 0.114, Au 5d 0.119, Bi 6s 0.025 and Bi 6p 0.127. So the states there are 73% La 5d, 8% La 4f, 3% Au 5d, 2% Bi 6p and 14% in other orbitals. The d shell of La is wide enough to take in part of its neighbours' states, so its share can be too high. The f shell of La is empty in the free atom, so its share depends much on the projection. All the states, of both spins, per eV and atom: 0.940 at the Fermi level. Below it they average 1.058 over 0.3 eV and 0.828 over 1.5 eV, and above it 1.279 and 1.565. Within 1.5 eV of the Fermi level, and averaged over about 0.1 eV, that density is highest (3.63) at the upper end of that range. It is lowest (0.12) at the lower end of that range.", "The remaining notes are on the crystal's structure and ground state.", "DFT often gives a metal weak moments that the real one lacks, so this one's may not be real."]}, "run_times": {"this_property": ["Our DFT code, r²SCAN single point with density of states, 4 runs (16 atoms, 10×10×10 k-mesh for the density of states, spin-polarised): from 2.3 min (5×5×5 k-mesh) to 3.9 min (8×8×8 k-mesh) on 16 vCPUs (AMD EPYC), summing to 13 min."]}}